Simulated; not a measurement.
{"formula": "EuRh2Ga8", "space_group": "Pbam", "property": "magnetic ground state among collinear orders", "method": {"name": "r²SCAN", "program": "dft", "known_error": "On compounds whose moments are Eu's in our tests, it told rightly whether a magnet has a net moment or is an antiferromagnet in 40 of 65, gave a net moment to 25 of the 51 antiferromagnets, and gave moments to all 6 that have no magnetic order. Its competing phases and elements may have used any of our builds. Put on one zero, their energies agreed within 0.13 meV per atom in nine of ten, but about one magnetic run in fifty ended in another state."}, "notes": ["The moments are spins alone, and a site's is that within a sphere whose radius is about 0.4 of its atom's shortest bond.", "r²SCAN puts Eu's filled 4f levels too high, which narrows the gap of a compound of divalent Eu or closes it, and its volume can be 5% too small.", "r²SCAN can choose the wrong magnetic order in a metal."], "caution": "Some of these results are doubtful; see the notes after them.", "values": {"magnetic_order": "antiferromagnetic", "kind_of_order_is_decided_in_this_method": true, "net_moment_μB_per_formula_unit": 0.0, "site_moments_μB": {"Eu": [6.78, -6.78]}, "list_of_orders": [{"order": "the ground state's order (spins opposed in none of the Eu–Eu pairs at 4.11 Å, all at 6.55 Å and none at 6.59 Å)", "energy_meV_per_magnetic_atom": -7.6}, {"order": "spins opposed in none of the Eu–Eu pairs at 4.11 Å, none at 6.55 Å and half at 6.59 Å", "energy_meV_per_magnetic_atom": -4.9}, {"order": "spins opposed in all of the Eu–Eu pairs at 4.11 Å, all at 6.55 Å and all at 6.59 Å", "energy_meV_per_magnetic_atom": -2.5}, {"order": "spins opposed in none of the Eu–Eu pairs at 4.11 Å, none at 6.55 Å and all at 6.59 Å", "energy_meV_per_magnetic_atom": -2.2}, {"order": "parallel spins", "energy_meV_per_magnetic_atom": 0}]}, "structure": {"cell": {"a": 12.533, "b": 14.666, "c": 4.112}, "sites": [["Eu", "4g", 0.1538, 0.1804, 0], ["Rh", "4g", 0.0348, 0.5973, 0], ["Rh", "4g", 0.1556, 0.9049, 0], ["Ga", "2a", 0, 0, 0], ["Ga", "2d", 0, 0.5, 0.5], ["Ga", "4g", 0.1037, 0.7475, 0], ["Ga", "4g", 0.1586, 0.4571, 0], ["Ga", "4h", 0.0229, 0.867, 0.5], ["Ga", "4h", 0.049, 0.3144, 0.5], ["Ga", "4h", 0.1678, 0.6234, 0.5], ["Ga", "4h", 0.1703, 0.0136, 0.5], ["Ga", "4h", 0.2426, 0.8219, 0.5]], "relaxed_in": "r²SCAN", "starting_structure": "a calculated one from the Materials Project"}, "ground_state": {"method": "r²SCAN", "program": "dft", "energy_above_hull_meV_per_atom": 0}, "notes_on_the_results": {"notes": ["By their coarse meshes of k-points, the list's energies can be several meV off.", "Spins are parallel out to 4.11 Å, and opposed in all of the Eu–Eu pairs at 6.55 Å and in none at 6.59 Å. The spins form alternating (100) layers, 2.4 to 3.9 Å apart.", "This is the lowest state found from 13 collinear starts. The list's distances and energies, per Eu, are from rougher runs with fewer k-points, on the structure relaxed from parallel spins. With the full k-points, and relaxed only where that promised a gain, this state lies 7.7 meV per Eu below parallel spins. Relaxing this order promised next to no gain, so its structure is the one to which the parallel start relaxed. The list leaves out further states, from −1.9 up."]}}